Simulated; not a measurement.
{"step": "SiI2OC(CH3)(CHC(CH3)(O))* → acac* + SiI2*", "abbreviations": {"acac": "acetylacetonate, C5H7O2"}, "face": "PtSi(011)", "about": "Part of a network of reactions for the thermal atomic layer deposition of PtSi on itself. The slab was cut from the crystal at rev-vdW-DF2's lattice (a = 5.657, b = 3.626, c = 5.967 Å), and is 8.2 Å thick, with its lowest 50% of atoms held and Si outermost. In rev-vdW-DF2 it had the lowest surface energy of 37 endings of 9 low-index faces that aren't polar, each in its smallest cell, at chemical potentials midway between those of the film's equilibria with its two neighbouring solids. In rev-vdW-DF2's tests of this slab with Cl, CO and an adatom, a finer k-mesh than the energies' moved an energy of adsorption by up to 0.02 eV (1.4%), and more held layers by 0.11 eV (9.7%), where the percentages are of those energies' mean size.", "method": "Plane-wave PAW DFT in our DFT code. rev-vdW-DF2 made the structures and vibrations, from starts that learned potentials proposed, and r²SCAN+rVV10, optB88-vdW and RPBE are single points on those structures. optB88-vdW is close kin to rev-vdW-DF2, so their agreement shows little, and RPBE has no dispersion, so it binds large fragments too weakly. A star marks what is adsorbed. Each fragment is alone in its cell on a clean face, where a film that grows is crowded and rough. Energies are electronic, with no zero-point energy unless they say so. The slab is Pt48Si48, with its lowest 48 atoms held, in a cell of 1.58 nm² by 25 Å, with a dipole correction. Its k-mesh is 2×2 shifted for structures and 2×2 shifted for energies, which are extrapolated from a Gaussian smearing of 0.2 eV. Each energy had a search for lower electronic states. rev-vdW-DF2's also tested for a magnet, and the other methods have spin only where it found one. Wavenumbers are with the slab held still, so by the reduced mass the stretch of a bond to one of its atoms is too low, by up to about half where that atom is much the lighter. Reactants and products are each at their lowest found, and apart, from runs that aren't among those timed here. Atoms count as bonded within 1.22 times the sum of their covalent radii plus 0.1 Å, and hollows of different stacking aren't told apart.", "search": "The learned potential PET-MAD began 18 scans and 40 guesses with the bonds half made, and refined the lowest, which it also tried at 24 other places. Another learned potential climbed from 32 copies of the lowest tops. DFT tried 3 of the lowest paths, and a lower one may exist. Moves between sites and conformers are taken to be faster than the step. One calculator jumped between all these structures, which is the likely cause of any warning on its trajectory's energy.", "known_errors": ["Against 15 barriers of small molecules on Ru, Rh, Ir and NiAl, derived from measurements (three are those of functionals that match molecular beams, one of them RPBE), the mean absolute error was 0.41 eV (46% of the mean size) in rev-vdW-DF2, 0.50 (55%) in r²SCAN+rVV10, 0.35 (39%) in optB88-vdW and 0.16 (18%) in RPBE. On average rev-vdW-DF2 put the 7 from the gas 0.56 eV (77%) too low, the 5 splittings on the surface 0.29 eV (31%) too low and the 3 recombinations 0.28 eV (22%) too high. In rev-vdW-DF2, 29 differences between them of over 0.2 eV (0.87 on average) were 58% off, and 86% had the right sign. So rev-vdW-DF2 missed our pass mark (0.2 eV and 25%, with differences under 50% off and 85% right in sign). RPBE met it. Trends between faces are barely tested. No measured case had a halogen, a precursor or a large ligand, or was on Mo or a silicide.", "A random 162 steps were searched again on PET-MAD alone, about three times as hard and from another seed. In rev-vdW-DF2 its top was over 0.1 eV lower (about 14% of a typical barrier) in 24, and that much higher in 11. Only 10 of the lower ones were converged saddles that lead to the products, and those were at most 0.5 eV lower.", "As a test of the program alone, VASP made r²SCAN+rVV10 single points on the same structures for 1099 steps of smaller fragments without spin. Its barriers differed from our DFT code's by a mean 0.004 eV (0.6% of their mean size), and by at most 0.03."], "outcome": "The top is a saddle that was converged on DFT's forces, with a negative curvature along its mode. DFT relaxations from its two sides gave the structures before and after it. Those could stop at 0.05 eV/Å, so either may be a shelf and no true minimum.", "top_above_the_reactants_eV": {"rev-vdW-DF2": 1.62, "r²SCAN+rVV10": 1.92, "optB88-vdW": 1.61, "RPBE": 1.45, "range": "0.47 eV, 28% of their mean size (0.31 eV without RPBE)"}, "reaction_energy_eV": {"rev-vdW-DF2": 0.74, "r²SCAN+rVV10": 0.88, "optB88-vdW": 0.71, "RPBE": 0.43, "range": "0.45 eV, 65% of their mean size (0.17 eV without RPBE)", "signs": "agree"}, "rates": {"about": "By transition-state theory, at kT/h over the highest in free energy of the top and the two sides, with no tunnelling, diffusion or count of equivalent paths. Where two fragments meet, a constant is per site, and is to be multiplied by both coverages. The adsorbate's atoms vibrate harmonically on a rigid slab, with imaginary modes and those under 50 cm⁻¹ raised to that, which understates the entropy of what is loosely bound.", "°C": [200, 300, 400], "forward": {"rev-vdW-DF2_zero_point_change_to_the_top_eV": -0.07, "rev-vdW-DF2_prefactor_over_the_top_at_300_°C_per_s": "7.4e+13", "log10_rate_constant_per_s": {"rev-vdW-DF2": [-2.8, 0.2, 2.3], "r²SCAN+rVV10": [-6.0, -2.4, 0.0], "optB88-vdW": [-2.6, 0.3, 2.4], "RPBE": [-0.9, 1.7, 3.6], "range": [5.1, 4.1, 3.6], "range_without_RPBE": [3.4, 2.7, 2.4]}}, "backward": {"rev-vdW-DF2_zero_point_change_to_the_top_eV": -0.03, "rev-vdW-DF2_prefactor_over_the_top_at_300_°C_per_s": "2.4e+12", "log10_rate_constant_per_s": {"rev-vdW-DF2": [3.2, 4.8, 6.0], "r²SCAN+rVV10": [1.5, 3.4, 4.8], "optB88-vdW": [3.1, 4.7, 5.9], "RPBE": [1.7, 3.6, 4.9], "range": [1.7, 1.4, 1.2], "range_without_RPBE": [1.7, 1.4, 1.2]}}}, "in_rev-vdW-DF2": {"apart": {"SiI2OC(CH3)(CHC(CH3)(O))*": "O to 1 Si; C to 1 Si; Si to 1 Pt; I to 1 Si", "acac*": "O to 1 Si (×2)", "SiI2*": "Si to 2 Pt and 1 Si"}, "along_the_path": {"before": {"eV_against_the_top_on_the_structures_mesh": -0.03, "parting_O14–Si15_Å": 1.91, "bonded": "O to 1 Si (×2); Si to 1 Pt and 1 Si; I to 1 Si"}, "top": {"eV_against_the_top_on_the_structures_mesh": 0.0, "parting_O14–Si15_Å": 2.0, "bonded": "O to 1 Si (×2); Si to 1 Pt and 1 Si; I to 1 Si"}, "after": {"eV_against_the_top_on_the_structures_mesh": -0.6, "parting_O14–Si15_Å": 2.82, "bonded": "O to 1 Si (×2); Si to 1 Pt; I to 1 Si (×2)"}}, "at_the_top": {"bonds_to_the_slab_Å": {"O6–Si(s)": [1.69], "O14–Si(s)": [1.81], "Si15–Pt(s)": [2.42], "Si15–Si(s)": [2.88], "I17–Si(s)": [2.64]}, "own_bonds_Å": {"C1–C5": 1.49, "C5–O6": 1.33, "C5–C7": 1.4, "C7–C9": 1.39, "C9–C10": 1.49, "C9–O14": 1.39, "O14–Si15": 2.0, "Si15–I16": 2.54, "Si15–I17": 3.0}, "bader_charge_e": -1.01, "bader_charges_e": {"C1": 0.03, "C5": 0.63, "O6": -1.38, "C7": 0.01, "C9": 0.46, "C10": 0.03, "O14": -1.42, "Si15": 1.1, "I16": -0.37, "I17": -0.35}, "work_function_eV": {"clean": 5.07, "with_it": 4.24}, "d_band_centre_of_the_bonded_atoms_when_clean_eV": -3.52, "largest_move_of_a_slab_atom_Å": 0.25, "wavenumbers_cm-1": "24i 25 30 32 39 62 66 84 100 111 128 144 148 161 188 195 212 295 322 353 360 412 479 527 562 604 811 834 921 991 993 1000 1016 1117 1218 1296 1325 1351 1356 1401 1409 1419 1441 1534 2882 2910 2942 2974 3042 3050 3069", "structure_Å": "C1 0.00 0.00 3.54; H2 0.78 -0.75 3.75; H3 -0.40 0.39 4.48; H4 -0.80 -0.53 3.00; C5 0.55 1.07 2.67; O6 1.09 0.64 1.53; C7 0.43 2.43 2.99; H8 -0.21 2.62 3.85; C9 0.93 3.59 2.40; C10 0.46 4.95 2.75; H11 1.29 5.56 3.16; H12 -0.37 4.92 3.46; H13 0.11 5.49 1.84; O14 2.01 3.58 1.53; Si15 4.01 3.60 1.56; I16 4.42 1.66 3.14; I17 4.59 6.36 2.56; Si(s) 0.71 0.55 -0.11; Si(s) 1.78 3.83 -0.25; Pt(s) 4.15 4.09 -0.80; Si(s) 4.35 6.48 -0.07"}}, "run_times": ["a search for a fragment's poses with the learned potential PET-MAD (113 atoms): 893 s on 16 vCPUs (AMD EPYC).", "a search for a step's saddles with the learned potential PET-MAD (113 atoms): 2,421 s on 16 vCPUs (AMD EPYC).", "rev-vdW-DF2 search for a saddle and its ends in our DFT code, with the learned potential PET-MAD choosing the steps, 2 runs (113 atoms): 1,687 to 2,041 s each on 16 vCPUs (Intel Xeon).", "rev-vdW-DF2 relaxation of a slab in our DFT code (96 atoms): 43 s on 16 vCPUs (AMD EPYC).", "rev-vdW-DF2 single point on a slab in our DFT code, with a search for lower electronic states, 3 runs (96 to 113 atoms): 25 to 2,428 s each on 16 vCPUs (AMD EPYC, Intel Xeon).", "r²SCAN+rVV10 single point on a slab in our DFT code, with a search for lower electronic states, 2 runs (96 to 113 atoms): 137 to 442 s each on 16 vCPUs (AMD EPYC, Intel Xeon).", "optB88-vdW single point on a slab in our DFT code, with a search for lower electronic states, 2 runs (96 to 113 atoms): 42 to 149 s each on 16 vCPUs (AMD EPYC, Intel Xeon).", "RPBE single point on a slab in our DFT code, with a search for lower electronic states, 2 runs (96 to 113 atoms): 25 to 57 s each on 16 vCPUs (AMD EPYC).", "searches for saddles and their ends with a learned potential, and not DFT (113 atoms): 28 s on one shared H100.", "rev-vdW-DF2 force constants of an adsorbate by finite differences in our DFT code, 3 runs (113 atoms): 682 to 1,059 s each on 16 vCPUs (AMD EPYC)."]}